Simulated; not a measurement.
{"formula": "KCuO2", "space_group": "Cmcm", "property": "lattice thermal conductivity", "of": {"temperature_K": 300}, "method": {"name": "the phonons' Boltzmann equation with three-phonon, four-phonon and isotope scattering, and wave-like tunnelling between branches, on forces from r²SCAN", "program": "The DFT code, phono3py 4.13 and FourPhonon 1.3, with our own scripts for the force constants", "known_error": "In our test of r²SCAN near 300 K on 44 crystals that are bonded in three dimensions, it lay typically 13% above single crystals' measured values and 50% above polycrystals', and one in ten was off by a factor of 2."}, "notes": ["The conductivity is a mean over directions, for the perfect lattice as it is at 0 K, whether or not that survives to this temperature.", "The force constants were fitted to the forces in 140 randomly displaced supercells, with Born charges found by perturbation theory with r²SCAN.", "The strongest bonds set the cubic forces' share, which says little of a loosely held atom.", "The carriers' medians are weighted by the heat that each mode carries, and that of the free path needn't be the product of the other two. These medians follow whichever modes still carry the heat, so more scattering can raise them.", "The carriers' speed along a direction is only its part that way, and the figures that name no direction are of the mean.", "Branches are counted from the lowest at each wavevector.", "The phonons' mesh has 1,430 wavevectors, and a listed mode's share of the heat is that of all its equivalent wavevectors together. The modes nearest Γ also stand for the longer waves that the mesh misses, so their shares, and those of the lowest frequencies, depend on the mesh. The four-phonon rates are sampled at random, so the lifetime and share of a mode that is scattered mostly that way can be far off.", "Tunnelling between branches is in the conductivity, and is left out of the shares of the heat and of the medians.", "Wavevectors q are in the reciprocal axes of the conventional cell. After ≡ comes the shortest equivalent one.", "The remaining notes are on the crystal's structure and ground state.", "In our tests on oxides and fluorides of Cu or Ag that is beyond divalent, the gap in r²SCAN was typically 45 to 65% narrower than HSE06's, which may itself be too wide."], "caution": "The crystal's structure or ground state is in some doubt; see the notes after the results.", "structure": {"cell": {"a": 4.419, "b": 11.592, "c": 5.393}, "sites": [["K", "4c", 0, 0.1981, 0.25], ["Cu", "4c", 0, 0.4977, 0.25], ["O", "8f", 0, 0.3949, -0.0044]], "relaxed_in": "r²SCAN", "starting_structure": "a measured one from the Crystallography Open Database"}, "values": {"conductivity_W_per_m_K": 6.2, "conductivity_by_axis_W_per_m_K": {"a": 2.0, "b": 3.1, "c": 14}, "isotopically_pure_conductivity_W_per_m_K": 6.3, "conductivity_in_100_nm_grains_W_per_m_K": 5.3, "conductivity_by_axis_within_one_100_nm_grain_W_per_m_K": {"a": 1.4, "b": 2.2, "c": 12}, "frequency_below_which_heat_is_carried_in_100_nm_grains_cm-1": {"50%": 158, "90%": 346}, "percent_of_heat_by_the_lowest_three_branches_in_100_nm_grains": 39, "lattice_thermal_diffusivity_mm2_per_s": 3.3, "isochoric_heat_capacity_MJ_per_m3_K": 1.9, "heat_carriers": {"median_free_path_nm": 8.1, "median_speed_km_per_s": 3.5, "median_lifetime_ps": 1.9, "percent_of_heat_capacity_that_carries_half_the_heat": 6.8}, "heat_carriers_along_the_best_direction": {"median_speed_km_per_s": 3.9, "median_lifetime_ps": 1.5, "percent_of_heat_capacity_that_carries_half_the_heat": 5.9}, "heat_carriers_along_the_worst_direction": {"median_speed_km_per_s": 1.4, "median_lifetime_ps": 11, "percent_of_heat_capacity_that_carries_half_the_heat": 0.54}, "frequency_below_which_heat_is_carried_cm-1": {"50%": 118, "90%": 340}, "percent_of_heat_by_frequency_cm-1": {"0 to 100": 47, "100 to 200": 15, "200 to 300": 24, "300 to 400": 7, "400 to 500": 0, "500 to 600": 2, "over 600": 5}, "percent_of_heat_by_branch": {"1": 13, "2": 17, "3": 17, "4": 3, "5": 4, "6": 1, "7 to 24": 46}, "modes_that_carry_the_most_heat": [{"branch": 3, "at": "q = (1/13, 0, 1/11)", "equivalent_wavevectors": 4, "frequency_cm-1": 46, "speed_km_per_s": 7.2, "lifetime_ps": 14, "percent_of_heat": 1.7}, {"branch": 2, "at": "q = (1/13, 0, 0)", "equivalent_wavevectors": 2, "frequency_cm-1": 10, "speed_km_per_s": 1.8, "lifetime_ps": 330, "percent_of_heat": 1.4}, {"branch": 3, "at": "q = (0, 0, 1/11)", "equivalent_wavevectors": 2, "frequency_cm-1": 45, "speed_km_per_s": 7.5, "lifetime_ps": 17, "percent_of_heat": 1.3}, {"branch": 1, "at": "q = (0, 1/5, 0)", "equivalent_wavevectors": 2, "frequency_cm-1": 10, "speed_km_per_s": 1.7, "lifetime_ps": 270, "percent_of_heat": 1.1}, {"branch": 3, "at": "q = (1/13, 1/5, 1/11)", "equivalent_wavevectors": 8, "frequency_cm-1": 51, "speed_km_per_s": 6.5, "lifetime_ps": 6.2, "percent_of_heat": 1.1}, {"branch": 2, "at": "q = (1/13, 1/5, 1/11)", "equivalent_wavevectors": 8, "frequency_cm-1": 33, "speed_km_per_s": 3.6, "lifetime_ps": 20, "percent_of_heat": 1.0}, {"branch": 3, "at": "q = (1/13, 1/5, 0)", "equivalent_wavevectors": 4, "frequency_cm-1": 34, "speed_km_per_s": 4.6, "lifetime_ps": 20, "percent_of_heat": 1.0}, {"branch": 3, "at": "q = (0, 1/5, 0)", "equivalent_wavevectors": 2, "frequency_cm-1": 30, "speed_km_per_s": 5.1, "lifetime_ps": 26, "percent_of_heat": 0.9}], "heat_capacity_weighted_anharmonic_linewidth_percent_of_frequency": 2.6, "cubic_forces_at_classical_thermal_displacements_percent_of_harmonic": 16, "four_phonon_percent_of_heat_carrying_phonons_scattering": 15, "tunnelling_percent_of_conductivity": 4}, "ground_state": {"method": "r²SCAN", "program": "dft", "energy_above_hull_meV_per_atom": 0, "magnetic_order": "none"}, "notes_on_the_results": {"notes": ["The conductivity would be 21% higher without four-phonon scattering, and 4% lower in the relaxation-time approximation.", "Our own correction for the longest sound waves, which phono3py's mesh samples poorly, gives 5% of the conductivity.", "The grains' walls are taken to scatter every phonon. The conductivity in grains includes 0.25 W/(m K) of tunnelling, which was calculated again with the walls' scattering added to the modes' widths. The values by axis within one grain include tunnelling.", "Tunnelling isn't calculated again for the mean values without four-phonon scattering and with one isotope of each element, but is held at 0.25 W/(m K).", "By the fitted force constants, the lowest optical mode at Γ is 90 cm⁻¹, moving the atoms mostly along a, with 62% of its kinetic energy on O and 37% on K; and the lowest mode of the waves that double the cell, at the zone-boundary point q = (1, 0, 0) ≡ (0, 1, 0), is 44 cm⁻¹, moving the atoms mostly along a, with 55% of its kinetic energy on Cu, 26% on O and 18% on K. A mode can be low because its atoms are heavy, so these shares needn't show which atom is held most loosely.", "A separate calculation of its harmonic spectrum, by frozen waves, found no imaginary mode at its own wavevectors.", "The remaining notes are on the crystal's structure and ground state.", "Learned potentials relaxed some other structures of this formula and put them higher, and DFT didn't calculate them, so one may still be lower."]}, "run_times": {"this_property": ["Drawing of randomly displaced supercells: 2 s on 4 vCPUs (AMD EPYC).", "r²SCAN single point, 108 runs: from 13 s (24 atoms, 12 k-points) to 35 s (40 atoms, 9 k-points) on 4 vCPUs (AMD EPYC), summing to 42 min.", "r²SCAN single point, 36 runs: from 9 s (32 atoms, 18 k-points) to 27 s (40 atoms, 40 k-points) on 16 vCPUs (AMD EPYC), summing to 7.4 min.", "r²SCAN DFPT permittivity and Born charges with their ground state (8 atoms, 120 k-points, further k-points of its own for the field's response): 8 s on 16 vCPUs (AMD EPYC).", "phono3py and FourPhonon, phonon Boltzmann transport with three-phonon scattering and randomly sampled four-phonon processes, after a fit of force constants to given forces (8 atoms, 1,430 three-phonon q-points): 5.5 min on 16 vCPUs (AMD EPYC).", "Together these used 6.3 vCPU-hours."]}}